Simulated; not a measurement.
{"formula": "SrMgMn(PO4)2", "space_group": "P-1", "property": "orbital make-up of the electronic states", "method": {"name": "r²SCAN+U (U = 1.7 eV on Mn), with Löwdin's projections of the states", "program": "our DFT code", "known_error": "In our tests on eleven compounds of Cr to Ni, VASP's U, which acts on other orbitals than our DFT code's, gave the d states 1 to 9 points more of the valence edge, in one made the lowest empty state another band's, and moved the d states' centre up by up to 0.4 eV and the anion's p down by up to 0.6 in the five where those were compared, while another choice of orbitals often changes a share by 10 to 60% of itself."}, "notes": ["Our DFT code projects the states on free atoms' orbitals, made orthogonal by Löwdin's method, and our own script averages over energy, so counts and shares are approximate.", "A shell's centre is the mean energy of the middle 80% of its filled states, over all its element's atoms, and its marks are the means around their 10% and 90% points. Its count includes its share of the bonds, so a formally empty shell has one too.", "What a shell has below the lowest energy that is counted, as in the 2s bands of N, O and F, is left out, so its count can be short.", "Energies are from the valence-band top, and states are counted down to −12 eV. A shell may have gaps between its marks, so its centre is a mean and needn't be a level. Weight in a distant band can pull a mark far out, and the centre too.", "The U lowers the filled states of the shell that it acts on and raises the empty ones, so these figures depend on its size.", "The shares of the highest filled and the lowest empty state are means over any states that are degenerate with them. Those within 0.3 eV can differ, since a flatter band nearby can outweigh that state.", "The empty d shell of Sr is projected on for the shares, and not for the counts.", "The d shell of Sr is wide enough to take in part of the neighbours' states, so its weight in the filled states can be too high.", "The remaining notes are on the crystal's structure and ground state.", "In our tests on oxides of divalent Mn or Ni, the gap in r²SCAN with a U was mostly too narrow, by up to 1.8 eV.", "r²SCAN+U can choose the wrong magnetic order, or give one to a crystal that really has none."], "caution": "Some of these results are doubtful; see the notes after them.", "structure": {"cell": {"a": 5.548, "b": 6.716, "c": 9.415, "alpha": 110.05, "beta": 101.53, "gamma": 98.05}, "sites": [["Sr", "2i", 0.2525, 0.2989, 0.051], ["Mg", "2i", 0.002, 0.0948, 0.3505], ["Mn", "2i", 0.3657, 0.6633, 0.4426], ["P", "2i", 0.1635, 0.4764, 0.6989], ["P", "2i", 0.3855, 0.9201, 0.2285], ["O", "2i", 0.0242, 0.2358, 0.5861], ["O", "2i", 0.0351, 0.384, 0.3177], ["O", "2i", 0.1737, 0.9558, 0.1133], ["O", "2i", 0.2548, 0.5025, 0.8683], ["O", "2i", 0.3271, 0.6874, 0.2214], ["O", "2i", 0.3498, 0.0236, 0.7938], ["O", "2i", 0.3674, 0.0736, 0.3918], ["O", "2i", 0.3877, 0.5496, 0.6393]], "relaxed_in": "r²SCAN+U (U = 1.7 eV on Mn)", "starting_structure": "a calculated one from the Materials Project"}, "values": {"filled_shells": {"Mn 3d": {"electrons_per_atom": 5.2, "centre_eV": -2.18, "lower_mark_eV": -5.0, "upper_mark_eV": -0.2}, "P 3p": {"electrons_per_atom": 1.0, "centre_eV": -6.19, "lower_mark_eV": -7.0, "upper_mark_eV": -3.9}, "O 2p": {"electrons_per_atom": 5.1, "centre_eV": -3.94, "lower_mark_eV": -7.1, "upper_mark_eV": -1.7}}, "shares_within_0.3_eV_of_the_valence_band_top_percent": {"Mn 3d": 54, "O 2p": 40, "P 3p": 1, "the rest": 4}, "shares_within_0.3_eV_of_the_conduction_band_bottom_percent": {"Mn 3d": 5, "Sr 4d": 3, "O 2p": 3, "P 3p": 1, "the rest": 89}, "shares_of_the_highest_filled_state_percent": {"Mn 3d": 52, "O 2p": 43, "P 3p": 1, "the rest": 4}, "shares_of_the_lowest_empty_state_percent": {"Mn 3d": 3, "Sr 4d": 3, "O 2p": 1, "P 3p": 1, "the rest": 92}}, "ground_state": {"method": "r²SCAN+U", "program": "our DFT code", "energy_above_hull_meV_per_atom": 15, "magnetic_order": "antiferromagnetic"}, "notes_on_the_results": {"notes": ["The rest of the states lies in shells that aren't named, such as most elements' outer s, or in no orbital, as between the atoms. At the conduction-band bottom it is so large that the named shells are a poor description. Most metals' empty p shells aren't projected on, so their neighbours' counts and shares take in part of that weight."]}, "run_times": {"this_property": ["Our DFT code, r²SCAN+U single point with density of states, 2 runs (52 atoms, 36 k-points, 378-point k-mesh for the density of states, spin-polarised): 9.1 to 9.2 min each on 16 vCPUs (AMD EPYC).", "Of these, the runs added for the analysis of the shells (methods run: r²SCAN+U) used 2.5 vCPU-hours.", "Of these, the runs added for the analysis of the band edges (methods run: r²SCAN+U) used 2.4 vCPU-hours.", "A calculation may also rest on runs that weren't added for it."]}}